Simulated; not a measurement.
{"property": "how strain changes a point defect's energies", "host": "θ-phase CuAl2", "formula": "CuAl2", "defect": "Au on a site of Al", "symbol": "Au_Al", "method": "Plane-wave PAW DFT, in a supercell of 96 sites with 6×6×6 k-points, Methfessel–Paxton smearing of 0.2 eV and the defect's own symmetry, at 0 K and without vibrations, dispersion or spin–orbit coupling. It started on that site and was rattled and relaxed, and no other site was searched. PBEsol relaxed the atoms to 0.005 eV/Å without strain, and to 0.01 at each strain of the series. r²SCAN and RPBE each moved the atoms again, without strain. Each method has its own lattice and elastic constants, and its cutoff's middle is 390 eV in PBEsol, 450 eV in r²SCAN and 390 eV in RPBE. Each relaxed cell was searched for lower electronic states of that symmetry. A strained one starts from the unstrained structure and magnetic order, so another form may come lower under strain. Dipoles come from the stress less the perfect supercell's, averaged over the defect's own symmetry.", "known_error": "On about 4×4×4 k-points the main method (PBEsol, or RPBE in Fe, Co and Ni) missed 63 measured volumes of solutes and vacancies in elemental metals by just over 25% of their mean size on average, with every clear sign right, which narrowly fails a mark that was set beforehand. It was worst in iron and for both vacancies that were checked, whose contractions came out about twice the measured ones. No compound was checked. The series' departures from straight lines depend on the k-mesh, and are unsure.", "definitions": "Strain and stress are positive in tension. The conventional cell's a lies along x and its b in the plane of x and y, and tensors are listed as xx, yy, zz, yz, xz and xy. The elastic dipole is minus the formation energy's slope in the strain, with the atoms' chemical potentials fixed. The relaxation volume is that energy's slope in the pressure, where 1 Å³ is 6.24 meV/GPa. It's the crystal's change of volume at a fixed number of sites. An atom's listed neighbours are only its nearest, and may leave out bonds that are over about a tenth longer. Under biaxial strain the crystal is a film on the named plane with a free face, and under uniaxial stress a bar along the named direction with free sides, both by linear elasticity.", "notes": ["In this host the slopes under biaxial strain or uniaxial stress may depend on the k-mesh. In three of eight repeats on a finer k-mesh in non-cubic metals, a single defect's slope under biaxial strain or uniaxial stress moved by 12 to 17%, while its volume held."], "host_crystal": {"space_group": "I4/mcm", "a_b_c_Å": {"PBEsol": [5.999, 5.999, 4.818], "r²SCAN": [6.001, 6.001, 4.8], "RPBE": [6.107, 6.107, 4.913]}, "volume_per_atom_Å3": {"PBEsol": 14.45, "r²SCAN": 14.4, "RPBE": 15.27}, "bulk_modulus_GPa": {"PBEsol": 109, "r²SCAN": 114, "RPBE": 94}, "elastic_constants_in_PBEsol_GPa": {"C11": 186, "C12": 78, "C13": 65, "C33": 194, "C44": 33, "C66": 54}}, "structure_in_PBEsol": {"point_group_within_0.04_Å": "mm2", "in_words": "One Au has 1 Al at 2.61 Å, 4 Cu at 2.67 Å and 2 Al at 2.82 Å, and lies on a site of Al, which in the perfect crystal has 5 neighbours at a mean 2.59 Å.", "nearest_atoms_Å": ["Au 0.00 0.00 0.00", "Al -1.85 -1.85 0.00", "Cu -0.94 2.19 1.21", "Cu -0.94 2.19 -1.21", "Cu 2.19 -0.94 -1.21", "Cu 2.19 -0.94 1.21", "Al 1.12 1.12 2.34", "Al 1.12 1.12 -2.34"]}, "Bader_charges_and_volumes_in_PBEsol": "Au -1.31 e and 23.4 Å³; the perfect host's Al +0.90 e and 11.9 Å³; the perfect host's Cu -1.81 e and 19.5 Å³", "elastic_dipole_eV": {"PBEsol": [1.7, 1.7, -2.1, 0.0, 0.0, -1.3], "r²SCAN": [2.3, 2.3, -2.1, 0.0, 0.0, -1.3], "RPBE": [2.1, 2.1, -1.2, 0.0, 0.0, -1.1]}, "relaxation_volume_Å3": {"PBEsol": 0.6, "r²SCAN": 1.1, "RPBE": 1.7}, "slopes_of_the_formation_energy": {"meV_per_%_of_biaxial_strain": {"(0 0 1)": {"PBEsol": -48, "r²SCAN": -60, "RPBE": -50}}, "meV_per_%_of_strain_under_uniaxial_stress": {"[1 0 0]": {"PBEsol": -16, "r²SCAN": -19, "RPBE": -16}}}, "agreement_of_the_methods": "Each of the defect's volumes and slopes has 3 methods. Of the 3 that aren't close to zero, they agree on every sign, and their range is a median 20% of the largest size.", "series_in_PBEsol": {"hydrostatic_pressure": {"volume_change_%": [-1.5, 0.0, 1.5], "pressure_GPa": [1.69, 0.0, -1.58], "defect": {"change_in_formation_energy_meV": [7, 0, -6], "mean_distance_from_Au_to_its_3_nearest_Al_Å": [2.741, 2.753, 2.767]}}, "biaxial_strain_on_(0 0 1)": {"strain_%": [-2.0, -1.0, 0.0, 1.0, 2.0], "stress_GPa": [-4.53, -2.26, 0.0, 2.13, 4.16], "volume_change_per_unit_strain": 1.33, "defect": {"change_in_formation_energy_meV": [86, 46, 0, -52, -117], "mean_distance_from_Au_to_its_3_nearest_Al_Å": [2.75, 2.751, 2.753, 2.754, 2.755]}}, "uniaxial_stress_along_[1 0 0]": {"strain_%": [-1.0, 0.0, 1.0], "stress_GPa": [-1.43, 0.0, 1.45], "volume_change_per_unit_strain": 0.44, "defect": {"change_in_formation_energy_meV": [14, 0, -18], "mean_distance_from_Au_to_its_3_nearest_Al_Å": [2.753, 2.753, 2.753]}}}, "run_times": ["PBEsol relaxation, in the DFT code (96 atoms): 11 s on 32 vCPUs (AMD EPYC).", "PBEsol relaxation and search for lower states of the perfect supercell, in the DFT code (96 atoms): 37 s on 32 vCPUs (AMD EPYC).", "PBEsol relaxation and search for lower states, in the DFT code (96 atoms): 281 s on 32 vCPUs (Intel Xeon).", "PBEsol relaxations and searches for lower states under strain of the perfect supercell, in the DFT code, 3 runs (96 atoms): 70 to 139 s each on 32 vCPUs (AMD EPYC).", "PBEsol relaxations and searches for lower states under strain, in the DFT code, 3 runs (96 atoms): 321 to 2,031 s each on 32 vCPUs (AMD EPYC, AMD EPYC 9755, Intel Xeon).", "r²SCAN relaxation and search for lower states of the perfect supercell, in the DFT code (96 atoms): 51 s on 32 vCPUs (AMD EPYC).", "r²SCAN relaxation and search for lower states, in the DFT code (96 atoms): 277 s on 32 vCPUs (AMD EPYC).", "RPBE relaxation and search for lower states of the perfect supercell, in the DFT code (96 atoms): 33 s on 32 vCPUs (AMD EPYC).", "RPBE relaxation and search for lower states, in the DFT code (96 atoms): 331 s on 32 vCPUs (AMD EPYC 9755)."]}